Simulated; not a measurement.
{"formula": "MgCdSe2", "space_group": "P3m1", "property": "piezoelectric response", "method": {"name": "r²SCAN+rVV10, from the Berry phases and stresses of strained cells, the Born charges and the vibrations at Γ, at 0 K, with the response to a field in r²SCAN", "program": "dft", "known_error": "In our tests of r²SCAN on three crystals like wurtzite, d₃₃ was 2 to 20% from the measured one, and a soft crystal's coefficients, or those whose electrons' and atoms' parts largely cancel, can be much further off."}, "notes": ["The coefficients are the independent ones of one domain, in Voigt's notation, with x along a and y in the plane of a and b. e is for a held strain, and d for a free crystal. Both change sign in the inverted crystal.", "The remaining notes are on the crystal's structure and ground state.", "The gap in r²SCAN+rVV10 is typically 20 to 30% too narrow, by our tests."], "values": {"largest_longitudinal_e_C_per_m2": 0.38, "largest_longitudinal_d_pC_per_N": 8.9, "largest_shear_d_pC_per_N": 13.2, "size_of_hydrostatic_d_pC_per_N": 0.1, "largest_longitudinal_g_mV_m_per_N": 115, "largest_thickness_coupling_k2_percent": 2.4, "largest_shear_thickness_coupling_k2_percent": 4.5, "largest_clamped_film_e31f_C_per_m2": 0.37, "largest_harvesting_figure_GPa": 1.9, "e_C_per_m2": {"e15": 0.15, "e22": -0.02, "e31": 0.19, "e33": -0.38}, "d_pC_per_N": {"d15": 11.5, "d22": -0.6, "d31": 4.5, "d33": -8.9}, "elastic_constants_GPa": {"C11": 73.6, "C12": 44.7, "C13": 37.8, "C33": 81.3, "C44": 13.2, "C14": -0.1}}, "structure": {"cell": {"a": 4.262, "c": 6.922}, "sites": [["Mg", "1a", 0, 0, 0], ["Cd", "1b", "1/3", "2/3", 0.4932], ["Se", "1a", 0, 0, 0.6285], ["Se", "1b", "1/3", "2/3", 0.1111]], "relaxed_in": "r²SCAN+rVV10", "starting_structure": "a calculated one from the Open Quantum Materials Database"}, "ground_state": {"method": "r²SCAN+rVV10", "program": "dft", "energy_above_hull_meV_per_atom": 13, "magnetic_order": "none"}, "notes_on_the_results": {"notes": ["The longitudinal e is largest in size along c, at −0.38 C/m². Of that, +0.55 comes from the electrons with the atoms held, and −0.93 from the atoms' shifts.", "A plate's most nearly longitudinal thickness vibration has a coupling k² of up to 2.4%, with the plate's normal along c. Along it, the static permittivity with the cell held is 8.2, and the stiffness against stretching is 81 GPa. A shear thickness vibration's k² is up to 4.5%, with the normal along (x, y, z) = (0.00, −0.53, 0.85). Its motion is along (x, y, z) = (0.00, 0.89, 0.46), with an e of 0.25 C/m² in size and a stiffness at zero field of 18.2 GPa. The static permittivity along that normal is 8.1.", "In a film that its substrate holds in the plane, the transverse coefficient e₃₁,f, which is the charge on its faces for a stretch in the plane, is up to 0.37 C/m² in size, with the film's normal along c. With that normal, e₃₁,f is +0.37 C/m² for any stretch in the plane. Of the +0.37, −0.53 comes from the electrons with the atoms held, and +0.90 from the atoms' shifts. The harvesting figure e₃₁,f²/ε is up to 1.9 GPa, with the normal along c, where the film's relative permittivity is 8.4.", "In size, the largest longitudinal d is 8.9 pC/N, along c. The largest voltage coefficient g of a plate with electrodes on its faces, which is d over the free crystal's permittivity, both along its normal, is 115 mV m/N, along c. The largest shear coefficient of any cut is 13.2 pC/N in size, with the field along (x, y, z) = (0.00, −0.51, 0.86), and the shear in a plane that contains the field. The hydrostatic coefficient, which is the polarisation that an equal pressure on all sides gives, is 0.1 pC/N in size. For a field along the polar axis, in whichever sense gives the larger result, the least of the three principal strain coefficients is −4.5 pC/N."]}, "run_times": {"this_property": ["r²SCAN+rVV10 finite-difference Γ-point phonons with their ground state (4 atoms, 196 k-points): 18 s on 16 vCPUs (AMD EPYC).", "r²SCAN DFPT permittivity and Born charges with their ground state (4 atoms, 196 k-points, further k-points of its own for the field's response): 46 s on 4 vCPUs (AMD EPYC).", "r²SCAN+rVV10 single point with Berry-phase polarisation, 5 runs (4 atoms, 320 k-points): 7 to 12 s each on 4 vCPUs (AMD EPYC), summing to 53 s.", "Together these used 11 vCPU-minutes."]}}